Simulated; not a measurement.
{"material": "amorphous Zr₀.₉Sr₀.₁O₁.₉ on 4H-SiC", "family": "amorphous insulators on GaN and silicon carbide", "design": {"channel": "4H-SiC", "host": "Zr", "guest": "Sr", "share": 0.1, "nitrogen": 0}, "what": "one periodic stack of amorphous Zr₀.₉Sr₀.₁O₁.₉ and 4H-SiC(0001), with two interfaces", "formula": "Sr3Zr29C120H24O73Si120", "method": "Quenched from the melt with the learned potential PET-MAD, and partly relaxed in r²SCAN with the channel's inner planes held. The barriers use this stack's line-up, HSE06 edges for the channel, and dielectric-dependent PBE0 edges for the vibrating glass. The channel is two mirrored halves, whose backs are capped with hydrogen and face each other across a gap.", "check_against_measurements": {"summary": "Barriers for holes were compared with 18 photoemission values from three groups, mostly of simple oxides on GaN. A change of insulator within one group's values was 0.63 eV off, against 1.03 eV for predicting no change, but among the metal oxides alone it was hardly better than predicting no change. Barriers for electrons failed the same check (1.6 eV off, no better than no change), and oxynitrides, the interface's own dipole and the other properties are unchecked.", "properties": {"barrier for holes": {"bar": "missed, with an error in a change of 0.63 eV, where 0.5 was allowed and predicting no change gives 1.03", "least_change_taken_as_resolved": "0.65 eV"}}, "failed": {"barrier for electrons": "an error in a change of 1.63 eV, against a bar of 0.50 and 1.60 for predicting no change"}}, "known_limit": "Against 12 measured cases on GaN and SiC, ten of this method's conduction edges were within about 0.8 eV, as often high as low. MgO's was about 3 eV too low, and that of an oxide of Al and Ti 1.5 eV too high. So a change in the barrier for electrons between insulators was no better than predicting none.", "caveats": ["By our own rule, a cell is partly crystallised if its cations' strongest Bragg peak is over half a perfect crystal's. Glassy ones have 0.15 to 0.4 of it, and some lie between.", "The hybrid's gaps of these glasses can miss those of real films by about 2 eV either way. Silica's is 9.9 eV against a measured 8.9 (Afanas'ev and Stesmans, 2000), and MgO's barriers on GaN are 2.3 eV for holes and 0.1 for electrons, against a measured 1.2 and 2.8 (Supardan and colleagues, 2019)."], "quench_ps": 13.8, "partly_crystallised": false, "strongest_bragg_peak_of_the_cations": 0.373, "barriers_ev": {"electrons": 0.357, "holes": 2.079}, "r2scan_gap_at_one_k_point_ev": 2.677, "largest_force_left_ev_angstrom": 0.114, "structure_from_learned_potential": {"lattice_angstrom": [[9.228, 5.328, 0.0], [-9.228, 5.328, 0.0], [0.0, 0.0, 44.214]], "sites_fractional": [["Si", 0.0049, 0.5012, 0.6205], ["Si", 0.1698, 0.8377, 0.6218], ["Si", 0.0034, 0.007, 0.6181], ["Si", 0.1722, 0.3369, 0.6175], ["Si", 0.3341, 0.6713, 0.6215], ["Si", 0.3355, 0.1721, 0.6184], ["Si", 0.503, 0.5085, 0.6211], ["Si", 0.6729, 0.8437, 0.6216], ["Si", 0.4997, 0.0065, 0.6212], ["Si", 0.666, 0.3383, 0.62], ["Si", 0.8385, 0.674, 0.6218], ["Si", 0.8352, 0.1724, 0.6197], ["C", 0.1687, 0.6709, 0.6064], ["C", 0.3344, 0.0032, 0.606], ["C", 0.1695, 0.1699, 0.604], ["C", 0.3376, 0.5077, 0.6056], ["C", 0.5027, 0.8388, 0.6079], ["C", 0.5015, 0.3407, 0.6056], ["C", 0.6716, 0.6744, 0.6073], ["C", 0.8355, 0.0055, 0.6053], ["C", 0.6666, 0.1709, 0.6059], ["C", 0.8369, 0.5052, 0.6074], ["C", 0.0034, 0.8377, 0.6064], ["C", 0.0028, 0.3359, 0.6052], ["Si", 0.167, 0.6674, 0.5635], ["Si", 0.3335, 0.0, 0.5631], ["Si", 0.167, 0.167, 0.562], ["Si", 0.3344, 0.5019, 0.563], ["Si", 0.5004, 0.8342, 0.5638], ["Si", 0.5003, 0.3349, 0.5629], ["Si", 0.6676, 0.6682, 0.5637], ["Si", 0.8332, 0.0006, 0.5628], ["Si", 0.6661, 0.1671, 0.5632], ["Si", 0.8341, 0.5012, 0.5636], ["Si", 0.0005, 0.8334, 0.5633], ["Si", 0.0002, 0.3337, 0.5627], ["C", 0.1667, 0.5, 0.5487], ["C", 0.3333, 0.8333, 0.5487], ["C", 0.1667, 1.0, 0.5487], ["C", 0.3333, 0.3333, 0.5487], ["C", 0.5, 0.6667, 0.5487], ["C", 0.5, 0.1667, 0.5487], ["C", 0.6667, 0.5, 0.5487], ["C", 0.8333, 0.8333, 0.5487], ["C", 0.6667, 1.0, 0.5487], ["C", 0.8333, 0.3333, 0.5487], ["C", 0.0, 0.6667, 0.5487], ["C", 0.0, 0.1667, 0.5487], ["Si", 0.1667, 0.5, 0.5059], ["Si", 0.3333, 0.8333, 0.5059], ["Si", 0.1667, 1.0, 0.5059], ["Si", 0.3333, 0.3333, 0.5059], ["Si", 0.5, 0.6667, 0.5059], ["Si", 0.5, 0.1667, 0.5059], ["Si", 0.6667, 0.5, 0.5059], ["Si", 0.8333, 0.8333, 0.5059], ["Si", 0.6667, 1.0, 0.5059], ["Si", 0.8333, 0.3333, 0.5059], ["Si", 0.0, 0.6667, 0.5059], ["Si", 0.0, 0.1667, 0.5059], ["C", 0.1667, 0.6667, 0.4916], ["C", 0.3333, 0.0, 0.4916], ["C", 0.1667, 0.1667, 0.4916], ["C", 0.3333, 0.5, 0.4916], ["C", 0.5, 0.8333, 0.4916], ["C", 0.5, 0.3333, 0.4916], ["C", 0.6667, 0.6667, 0.4916], ["C", 0.8333, 0.0, 0.4916], ["C", 0.6667, 0.1667, 0.4916], ["C", 0.8333, 0.5, 0.4916], ["C", 0.0, 0.8333, 0.4916], ["C", 0.0, 0.3333, 0.4916], ["Si", 0.1667, 0.6667, 0.449], ["Si", 0.3333, 0.0, 0.449], ["Si", 0.1667, 0.1667, 0.449], ["Si", 0.3333, 0.5, 0.449], ["Si", 0.5, 0.8333, 0.449], ["Si", 0.5, 0.3333, 0.449], ["Si", 0.6667, 0.6667, 0.449], ["Si", 0.8333, 0.0, 0.449], ["Si", 0.6667, 0.1667, 0.449], ["Si", 0.8333, 0.5, 0.449], ["Si", 0.0, 0.8333, 0.449], ["Si", 0.0, 0.3333, 0.449], ["C", 1.0, 0.5, 0.4349], ["C", 0.1667, 0.8333, 0.4349], ["C", 0.0, 0.0, 0.4349], ["C", 0.1667, 0.3333, 0.4349], ["C", 0.3333, 0.6667, 0.4349], ["C", 0.3333, 0.1667, 0.4349], ["C", 0.5, 0.5, 0.4349], ["C", 0.6667, 0.8333, 0.4349], ["C", 0.5, 1.0, 0.4349], ["C", 0.6667, 0.3333, 0.4349], ["C", 0.8333, 0.6667, 0.4349], ["C", 0.8333, 0.1667, 0.4349], ["Si", 1.0, 0.5, 0.392], ["Si", 0.1667, 0.8333, 0.392], ["Si", 0.0, 0.0, 0.392], ["Si", 0.1667, 0.3333, 0.392], ["Si", 0.3333, 0.6667, 0.392], ["Si", 0.3333, 0.1667, 0.392], ["Si", 0.5, 0.5, 0.392], ["Si", 0.6667, 0.8333, 0.392], ["Si", 0.5, 1.0, 0.392], ["Si", 0.6667, 0.3333, 0.392], ["Si", 0.8333, 0.6667, 0.392], ["Si", 0.8333, 0.1667, 0.392], ["C", 0.1667, 0.6667, 0.3778], ["C", 0.3333, 0.0, 0.3778], ["C", 0.1667, 0.1667, 0.3778], ["C", 0.3333, 0.5, 0.3778], ["C", 0.5, 0.8333, 0.3778], ["C", 0.5, 0.3333, 0.3778], ["C", 0.6667, 0.6667, 0.3778], ["C", 0.8333, 0.0, 0.3778], ["C", 0.6667, 0.1667, 0.3778], ["C", 0.8333, 0.5, 0.3778], ["C", 0.0, 0.8333, 0.3778], ["C", 0.0, 0.3333, 0.3778], ["H", 0.1667, 0.6667, 0.3536], ["H", 0.3333, 0.0, 0.3536], ["H", 0.1667, 0.1667, 0.3536], ["H", 0.3333, 0.5, 0.3536], ["H", 0.5, 0.8333, 0.3536], ["H", 0.5, 0.3333, 0.3536], ["H", 0.6667, 0.6667, 0.3536], ["H", 0.8333, 0.0, 0.3536], ["H", 0.6667, 0.1667, 0.3536], ["H", 0.8333, 0.5, 0.3536], ["H", 0.0, 0.8333, 0.3536], ["H", 0.0, 0.3333, 0.3536], ["Si", 0.9976, 0.5036, 0.0004], ["Si", 0.1651, 0.8346, 0.998], ["Si", 0.9985, 0.001, 0.0025], ["Si", 0.1666, 0.3343, 0.9994], ["Si", 0.3327, 0.6692, 0.9998], ["Si", 0.3353, 0.1699, 0.0011], ["Si", 0.502, 0.5058, 0.9988], ["Si", 0.6666, 0.8379, 0.9996], ["Si", 0.5006, 0.0064, 0.9985], ["Si", 0.6628, 0.3364, 0.0007], ["Si", 0.8343, 0.6721, 0.9992], ["Si", 0.832, 0.1732, 0.0003], ["C", 0.166, 0.6696, 0.0136], ["C", 0.3321, 0.0006, 0.0135], ["C", 0.167, 0.1691, 0.0143], ["C", 0.3334, 0.5014, 0.0133], ["C", 0.5001, 0.838, 0.0132], ["C", 0.4985, 0.3382, 0.0147], ["C", 0.6678, 0.6714, 0.0137], ["C", 0.8319, 0.0043, 0.0142], ["C", 0.6653, 0.1705, 0.0144], ["C", 0.8312, 0.5038, 0.0139], ["C", 0.0002, 0.8342, 0.0144], ["C", 0.0016, 0.3374, 0.0141], ["Si", 0.1667, 0.6675, 0.0565], ["Si", 0.333, 0.9995, 0.0565], ["Si", 0.167, 0.1675, 0.0571], ["Si", 0.3333, 0.5, 0.0565], ["Si", 0.5001, 0.8344, 0.0564], ["Si", 0.4998, 0.3345, 0.0571], ["Si", 0.6669, 0.6674, 0.0566], ["Si", 0.8325, 0.0005, 0.057], ["Si", 0.6662, 0.1671, 0.0569], ["Si", 0.8329, 0.5008, 0.0568], ["Si", 0.0001, 0.8328, 0.057], ["Si", 0.0006, 0.3342, 0.0568], ["C", 0.1667, 0.5, 0.0711], ["C", 0.3333, 0.8333, 0.0711], ["C", 0.1667, 1.0, 0.0711], ["C", 0.3333, 0.3333, 0.0711], ["C", 0.5, 0.6667, 0.0711], ["C", 0.5, 0.1667, 0.0711], ["C", 0.6667, 0.5, 0.0711], ["C", 0.8333, 0.8333, 0.0711], ["C", 0.6667, 1.0, 0.0711], ["C", 0.8333, 0.3333, 0.0711], ["C", 0.0, 0.6667, 0.0711], ["C", 0.0, 0.1667, 0.0711], ["Si", 0.1667, 0.5, 0.1139], ["Si", 0.3333, 0.8333, 0.1139], ["Si", 0.1667, 1.0, 0.1139], ["Si", 0.3333, 0.3333, 0.1139], ["Si", 0.5, 0.6667, 0.1139], ["Si", 0.5, 0.1667, 0.1139], ["Si", 0.6667, 0.5, 0.1139], ["Si", 0.8333, 0.8333, 0.1139], ["Si", 0.6667, 1.0, 0.1139], ["Si", 0.8333, 0.3333, 0.1139], ["Si", 0.0, 0.6667, 0.1139], ["Si", 0.0, 0.1667, 0.1139], ["C", 0.1667, 0.6667, 0.1282], ["C", 0.3333, 0.0, 0.1282], ["C", 0.1667, 0.1667, 0.1282], ["C", 0.3333, 0.5, 0.1282], ["C", 0.5, 0.8333, 0.1282], ["C", 0.5, 0.3333, 0.1282], ["C", 0.6667, 0.6667, 0.1282], ["C", 0.8333, 0.0, 0.1282], ["C", 0.6667, 0.1667, 0.1282], ["C", 0.8333, 0.5, 0.1282], ["C", 0.0, 0.8333, 0.1282], ["C", 0.0, 0.3333, 0.1282], ["Si", 0.1667, 0.6667, 0.1709], ["Si", 0.3333, 0.0, 0.1709], ["Si", 0.1667, 0.1667, 0.1709], ["Si", 0.3333, 0.5, 0.1709], ["Si", 0.5, 0.8333, 0.1709], ["Si", 0.5, 0.3333, 0.1709], ["Si", 0.6667, 0.6667, 0.1709], ["Si", 0.8333, 0.0, 0.1709], ["Si", 0.6667, 0.1667, 0.1709], ["Si", 0.8333, 0.5, 0.1709], ["Si", 0.0, 0.8333, 0.1709], ["Si", 0.0, 0.3333, 0.1709], ["C", 1.0, 0.5, 0.185], ["C", 0.1667, 0.8333, 0.185], ["C", 0.0, 0.0, 0.185], ["C", 0.1667, 0.3333, 0.185], ["C", 0.3333, 0.6667, 0.185], ["C", 0.3333, 0.1667, 0.185], ["C", 0.5, 0.5, 0.185], ["C", 0.6667, 0.8333, 0.185], ["C", 0.5, 1.0, 0.185], ["C", 0.6667, 0.3333, 0.185], ["C", 0.8333, 0.6667, 0.185], ["C", 0.8333, 0.1667, 0.185], ["Si", 1.0, 0.5, 0.2278], ["Si", 0.1667, 0.8333, 0.2278], ["Si", 0.0, 0.0, 0.2278], ["Si", 0.1667, 0.3333, 0.2278], ["Si", 0.3333, 0.6667, 0.2278], ["Si", 0.3333, 0.1667, 0.2278], ["Si", 0.5, 0.5, 0.2278], ["Si", 0.6667, 0.8333, 0.2278], ["Si", 0.5, 1.0, 0.2278], ["Si", 0.6667, 0.3333, 0.2278], ["Si", 0.8333, 0.6667, 0.2278], ["Si", 0.8333, 0.1667, 0.2278], ["C", 0.1667, 0.6667, 0.2421], ["C", 0.3333, 0.0, 0.2421], ["C", 0.1667, 0.1667, 0.2421], ["C", 0.3333, 0.5, 0.2421], ["C", 0.5, 0.8333, 0.2421], ["C", 0.5, 0.3333, 0.2421], ["C", 0.6667, 0.6667, 0.2421], ["C", 0.8333, 0.0, 0.2421], ["C", 0.6667, 0.1667, 0.2421], ["C", 0.8333, 0.5, 0.2421], ["C", 0.0, 0.8333, 0.2421], ["C", 0.0, 0.3333, 0.2421], ["H", 0.1667, 0.6667, 0.2663], ["H", 0.3333, 0.0, 0.2663], ["H", 0.1667, 0.1667, 0.2663], ["H", 0.3333, 0.5, 0.2663], ["H", 0.5, 0.8333, 0.2663], ["H", 0.5, 0.3333, 0.2663], ["H", 0.6667, 0.6667, 0.2663], ["H", 0.8333, 0.0, 0.2663], ["H", 0.6667, 0.1667, 0.2663], ["H", 0.8333, 0.5, 0.2663], ["H", 0.0, 0.8333, 0.2663], ["H", 0.0, 0.3333, 0.2663], ["O", 0.0072, 0.0162, 0.6552], ["O", 0.0295, 0.9087, 0.9132], ["O", 0.3213, 0.5468, 0.789], ["Zr", 0.1788, 0.4872, 0.6852], ["O", 0.3659, 0.1931, 0.8476], ["O", 0.5964, 0.1086, 0.8898], ["Sr", 0.8662, 0.3323, 0.7985], ["O", 0.5098, 0.8278, 0.9046], ["O", 0.2369, 0.9239, 0.8285], ["Zr", 0.9971, 0.3424, 0.9386], ["O", 0.9672, 0.4899, 0.8489], ["Zr", 0.5012, 0.2484, 0.6909], ["O", 0.4943, 0.0102, 0.6591], ["O", 0.1916, 0.1845, 0.8923], ["Zr", 0.0802, 0.7092, 0.8295], ["O", 0.0058, 0.9073, 0.7773], ["O", 0.4904, 0.901, 0.7146], ["O", 0.1864, 0.3351, 0.6541], ["O", 0.1267, 0.6161, 0.7103], ["Zr", 0.5096, 0.5453, 0.703], ["O", 0.401, 0.8094, 0.7748], ["O", 0.6937, 0.8683, 0.6594], ["O", 0.8359, 0.1919, 0.9635], ["O", 0.1222, 0.5717, 0.9137], ["O", 0.5016, 0.9397, 0.8326], ["O", 0.341, 0.5148, 0.8973], ["Zr", 0.7746, 0.3062, 0.8708], ["O", 0.6448, 0.339, 0.964], ["Zr", 0.9873, 0.1468, 0.8744], ["O", 0.7815, 0.0395, 0.7265], ["O", 0.8526, 0.6227, 0.9007], ["O", 0.2653, 0.6687, 0.8404], ["O", 0.0359, 0.0345, 0.8427], ["O", 0.5082, 0.5241, 0.6581], ["O", 0.0647, 0.2738, 0.7021], ["O", 0.6177, 0.7699, 0.8439], ["Zr", 0.8833, 0.9304, 0.8049], ["O", 0.1563, 0.3208, 0.9613], ["Zr", 0.1701, 0.1647, 0.6861], ["Zr", 0.4481, 0.7287, 0.8117], ["O", 0.997, 0.9936, 0.9655], ["O", 0.6542, 0.3393, 0.6566], ["O", 0.0151, 0.4886, 0.6572], ["O", 0.34, 0.6673, 0.9632], ["O", 0.3131, 0.0468, 0.9101], ["O", 0.0234, 0.9823, 0.7125], ["O", 0.9719, 0.3238, 0.8921], ["Zr", 0.198, 0.0014, 0.868], ["O", 0.3129, 0.055, 0.7083], ["O", 0.6953, 0.7286, 0.7143], ["Zr", 0.7424, 0.6956, 0.8666], ["O", 0.9342, 0.1297, 0.7902], ["O", 0.5169, 0.5232, 0.9616], ["O", 0.734, 0.3505, 0.9129], ["Zr", 0.1706, 0.1052, 0.9349], ["O", 0.3235, 0.6647, 0.659], ["Sr", 0.8516, 0.4877, 0.6954], ["Zr", 0.2891, 0.8495, 0.6973], ["O", 0.6179, 0.1197, 0.7807], ["O", 0.1536, 0.8273, 0.961], ["O", 0.0721, 0.6216, 0.7893], ["Zr", 0.1624, 0.5155, 0.8719], ["O", 0.6583, 0.2086, 0.7081], ["O", 0.3326, 0.1754, 0.6554], ["O", 0.2114, 0.8274, 0.7414], ["Zr", 0.5194, 0.1614, 0.9282], ["O", 0.8232, 0.1687, 0.6564], ["O", 0.3357, 0.5633, 0.7197], ["O", 0.6543, 0.2755, 0.8336], ["O", 0.8053, 0.9229, 0.8844], ["O", 0.3471, 0.1203, 0.782], ["Zr", 0.4682, 0.1022, 0.8152], ["O", 0.8099, 0.1398, 0.8527], ["O", 0.8359, 0.676, 0.9612], ["O", 0.8482, 0.6906, 0.6598], ["Zr", 0.0556, 0.7177, 0.9211], ["O", 0.1775, 0.8392, 0.6589], ["Zr", 0.388, 0.3654, 0.876], ["Zr", 0.8354, 0.8915, 0.9306], ["O", 0.9646, 0.1175, 0.9214], ["O", 0.1722, 0.1911, 0.7513], ["Zr", 0.4635, 0.6616, 0.9304], ["Zr", 0.6194, 0.9455, 0.8693], ["Zr", 0.8477, 0.8484, 0.6861], ["O", 0.6729, 0.8414, 0.962], ["O", 0.6608, 0.6803, 0.9136], ["Zr", 0.2055, 0.6158, 0.7566], ["O", 0.0362, 0.3915, 0.7556], ["O", 0.338, 0.1715, 0.9639], ["O", 0.578, 0.5044, 0.8577], ["O", 0.894, 0.743, 0.834], ["Sr", 0.2438, 0.2859, 0.8014], ["Zr", 0.6848, 0.5043, 0.9321], ["Zr", 0.9916, 0.1913, 0.7438], ["O", 0.6188, 0.4408, 0.7127], ["Zr", 0.6011, 0.9564, 0.7572], ["O", 0.1296, 0.7837, 0.8777], ["Zr", 0.672, 0.0537, 0.6874], ["Zr", 0.1922, 0.0045, 0.7513], ["O", 0.4857, 0.3434, 0.9128], ["O", 0.1774, 0.3478, 0.8523], ["O", 0.6694, 0.8535, 0.7867], ["O", 0.3563, 0.3224, 0.7033], ["O", 0.9877, 0.4993, 0.9634], ["O", 0.5079, 0.0288, 0.9617]]}, "structure_after_r2scan": {"lattice_angstrom": [[9.228, 5.328, 0.0], [-9.228, 5.328, 0.0], [0.0, 0.0, 44.214]], "sites_fractional": [["Si", 0.0041, 0.5, 0.6205], ["Si", 0.1681, 0.8356, 0.6203], ["Si", 0.002, 0.0038, 0.6183], ["Si", 0.1698, 0.3322, 0.6183], ["Si", 0.3302, 0.6681, 0.6226], ["Si", 0.3355, 0.1695, 0.6181], ["Si", 0.5015, 0.5058, 0.6207], ["Si", 0.6714, 0.8412, 0.621], ["Si", 0.5004, 0.0044, 0.6205], ["Si", 0.6653, 0.3361, 0.6199], ["Si", 0.8365, 0.6713, 0.6212], ["Si", 0.8353, 0.1706, 0.6194], ["C", 0.1673, 0.6685, 0.6062], ["C", 0.3349, 0.0017, 0.6055], ["C", 0.1686, 0.1671, 0.6043], ["C", 0.3346, 0.5045, 0.6065], ["C", 0.5002, 0.8351, 0.608], ["C", 0.5011, 0.3387, 0.6055], ["C", 0.6698, 0.672, 0.607], ["C", 0.835, 0.0038, 0.6052], ["C", 0.6668, 0.1694, 0.6059], ["C", 0.8361, 0.503, 0.6074], ["C", 0.0015, 0.8354, 0.606], ["C", 0.0026, 0.3346, 0.6053], ["Si", 0.1669, 0.6667, 0.5634], ["Si", 0.3337, 0.9999, 0.5629], ["Si", 0.1668, 0.1665, 0.5622], ["Si", 0.3336, 0.5014, 0.5634], ["Si", 0.4996, 0.8331, 0.5639], ["Si", 0.5001, 0.3345, 0.5629], ["Si", 0.6674, 0.6678, 0.5636], ["Si", 0.8333, 0.0004, 0.5628], ["Si", 0.6662, 0.1668, 0.5631], ["Si", 0.834, 0.5008, 0.5636], ["Si", 0.0001, 0.8332, 0.5631], ["Si", 0.0003, 0.3335, 0.5628], ["C", 0.1667, 0.5, 0.5487], ["C", 0.3333, 0.8333, 0.5487], ["C", 0.1667, 1.0, 0.5487], ["C", 0.3333, 0.3333, 0.5487], ["C", 0.5, 0.6667, 0.5487], ["C", 0.5, 0.1667, 0.5487], ["C", 0.6667, 0.5, 0.5487], ["C", 0.8333, 0.8333, 0.5487], ["C", 0.6667, 1.0, 0.5487], ["C", 0.8333, 0.3333, 0.5487], ["C", 0.0, 0.6667, 0.5487], ["C", 0.0, 0.1667, 0.5487], ["Si", 0.1667, 0.5, 0.5059], ["Si", 0.3333, 0.8333, 0.5059], ["Si", 0.1667, 1.0, 0.5059], ["Si", 0.3333, 0.3333, 0.5059], ["Si", 0.5, 0.6667, 0.5059], ["Si", 0.5, 0.1667, 0.5059], ["Si", 0.6667, 0.5, 0.5059], ["Si", 0.8333, 0.8333, 0.5059], ["Si", 0.6667, 1.0, 0.5059], ["Si", 0.8333, 0.3333, 0.5059], ["Si", 0.0, 0.6667, 0.5059], ["Si", 0.0, 0.1667, 0.5059], ["C", 0.1667, 0.6667, 0.4916], ["C", 0.3333, 0.0, 0.4916], ["C", 0.1667, 0.1667, 0.4916], ["C", 0.3333, 0.5, 0.4916], ["C", 0.5, 0.8333, 0.4916], ["C", 0.5, 0.3333, 0.4916], ["C", 0.6667, 0.6667, 0.4916], ["C", 0.8333, 0.0, 0.4916], ["C", 0.6667, 0.1667, 0.4916], ["C", 0.8333, 0.5, 0.4916], ["C", 0.0, 0.8333, 0.4916], ["C", 0.0, 0.3333, 0.4916], ["Si", 0.1667, 0.6667, 0.449], ["Si", 0.3333, 0.0, 0.449], ["Si", 0.1667, 0.1667, 0.449], ["Si", 0.3333, 0.5, 0.449], ["Si", 0.5, 0.8333, 0.449], ["Si", 0.5, 0.3333, 0.449], ["Si", 0.6667, 0.6667, 0.449], ["Si", 0.8333, 0.0, 0.449], ["Si", 0.6667, 0.1667, 0.449], ["Si", 0.8333, 0.5, 0.449], ["Si", 0.0, 0.8333, 0.449], ["Si", 0.0, 0.3333, 0.449], ["C", 1.0, 0.5, 0.4349], ["C", 0.1667, 0.8333, 0.4349], ["C", 0.0, 0.0, 0.4349], ["C", 0.1667, 0.3333, 0.4349], ["C", 0.3333, 0.6667, 0.4349], ["C", 0.3333, 0.1667, 0.4349], ["C", 0.5, 0.5, 0.4349], ["C", 0.6667, 0.8333, 0.4349], ["C", 0.5, 1.0, 0.4349], ["C", 0.6667, 0.3333, 0.4349], ["C", 0.8333, 0.6667, 0.4349], ["C", 0.8333, 0.1667, 0.4349], ["Si", 1.0, 0.5, 0.392], ["Si", 0.1667, 0.8333, 0.392], ["Si", 0.0, 0.0, 0.392], ["Si", 0.1667, 0.3333, 0.392], ["Si", 0.3333, 0.6667, 0.392], ["Si", 0.3333, 0.1667, 0.392], ["Si", 0.5, 0.5, 0.392], ["Si", 0.6667, 0.8333, 0.392], ["Si", 0.5, 1.0, 0.392], ["Si", 0.6667, 0.3333, 0.392], ["Si", 0.8333, 0.6667, 0.392], ["Si", 0.8333, 0.1667, 0.392], ["C", 0.1667, 0.6667, 0.3778], ["C", 0.3333, 0.0, 0.3778], ["C", 0.1667, 0.1667, 0.3778], ["C", 0.3333, 0.5, 0.3778], ["C", 0.5, 0.8333, 0.3778], ["C", 0.5, 0.3333, 0.3778], ["C", 0.6667, 0.6667, 0.3778], ["C", 0.8333, 0.0, 0.3778], ["C", 0.6667, 0.1667, 0.3778], ["C", 0.8333, 0.5, 0.3778], ["C", 0.0, 0.8333, 0.3778], ["C", 0.0, 0.3333, 0.3778], ["H", 0.1667, 0.6667, 0.3536], ["H", 0.3333, 0.0, 0.3536], ["H", 0.1667, 0.1667, 0.3536], ["H", 0.3333, 0.5, 0.3536], ["H", 0.5, 0.8333, 0.3536], ["H", 0.5, 0.3333, 0.3536], ["H", 0.6667, 0.6667, 0.3536], ["H", 0.8333, 0.0, 0.3536], ["H", 0.6667, 0.1667, 0.3536], ["H", 0.8333, 0.5, 0.3536], ["H", 0.0, 0.8333, 0.3536], ["H", 0.0, 0.3333, 0.3536], ["Si", 0.9958, 0.4985, 0.9993], ["Si", 0.1639, 0.8301, 0.9978], ["Si", 0.9972, 0.994, 0.0024], ["Si", 0.164, 0.3311, 0.9996], ["Si", 0.333, 0.6636, 0.999], ["Si", 0.3329, 0.1639, 0.0006], ["Si", 0.4997, 0.4974, 0.9991], ["Si", 0.6646, 0.8307, 0.9992], ["Si", 0.499, 0.9987, 0.9992], ["Si", 0.6607, 0.3276, 0.0011], ["Si", 0.8315, 0.6648, 0.9992], ["Si", 0.8305, 0.1661, 0.0002], ["C", 0.1654, 0.6647, 0.0125], ["C", 0.3308, 0.9959, 0.0135], ["C", 0.165, 0.1646, 0.0139], ["C", 0.3325, 0.4969, 0.0134], ["C", 0.4989, 0.8317, 0.0132], ["C", 0.497, 0.3315, 0.0146], ["C", 0.6655, 0.6651, 0.0136], ["C", 0.8307, 0.9981, 0.0138], ["C", 0.6642, 0.1638, 0.0146], ["C", 0.8296, 0.4976, 0.0135], ["C", 0.9984, 0.8278, 0.0146], ["C", 0.9986, 0.3332, 0.014], ["Si", 0.1665, 0.6665, 0.0561], ["Si", 0.3326, 0.9986, 0.0565], ["Si", 0.1667, 0.1667, 0.0569], ["Si", 0.3332, 0.4993, 0.0564], ["Si", 0.4999, 0.8331, 0.0564], ["Si", 0.4992, 0.3332, 0.0571], ["Si", 0.6665, 0.6664, 0.0565], ["Si", 0.8323, 0.9994, 0.0568], ["Si", 0.6661, 0.166, 0.057], ["Si", 0.8327, 0.4998, 0.0567], ["Si", 0.9998, 0.8315, 0.057], ["Si", 0.9998, 0.3337, 0.0567], ["C", 0.1667, 0.5, 0.0711], ["C", 0.3333, 0.8333, 0.0711], ["C", 0.1667, 1.0, 0.0711], ["C", 0.3333, 0.3333, 0.0711], ["C", 0.5, 0.6667, 0.0711], ["C", 0.5, 0.1667, 0.0711], ["C", 0.6667, 0.5, 0.0711], ["C", 0.8333, 0.8333, 0.0711], ["C", 0.6667, 1.0, 0.0711], ["C", 0.8333, 0.3333, 0.0711], ["C", 0.0, 0.6667, 0.0711], ["C", 0.0, 0.1667, 0.0711], ["Si", 0.1667, 0.5, 0.1139], ["Si", 0.3333, 0.8333, 0.1139], ["Si", 0.1667, 1.0, 0.1139], ["Si", 0.3333, 0.3333, 0.1139], ["Si", 0.5, 0.6667, 0.1139], ["Si", 0.5, 0.1667, 0.1139], ["Si", 0.6667, 0.5, 0.1139], ["Si", 0.8333, 0.8333, 0.1139], ["Si", 0.6667, 1.0, 0.1139], ["Si", 0.8333, 0.3333, 0.1139], ["Si", 0.0, 0.6667, 0.1139], ["Si", 0.0, 0.1667, 0.1139], ["C", 0.1667, 0.6667, 0.1282], ["C", 0.3333, 0.0, 0.1282], ["C", 0.1667, 0.1667, 0.1282], ["C", 0.3333, 0.5, 0.1282], ["C", 0.5, 0.8333, 0.1282], ["C", 0.5, 0.3333, 0.1282], ["C", 0.6667, 0.6667, 0.1282], ["C", 0.8333, 0.0, 0.1282], ["C", 0.6667, 0.1667, 0.1282], ["C", 0.8333, 0.5, 0.1282], ["C", 0.0, 0.8333, 0.1282], ["C", 0.0, 0.3333, 0.1282], ["Si", 0.1667, 0.6667, 0.1709], ["Si", 0.3333, 0.0, 0.1709], ["Si", 0.1667, 0.1667, 0.1709], ["Si", 0.3333, 0.5, 0.1709], ["Si", 0.5, 0.8333, 0.1709], ["Si", 0.5, 0.3333, 0.1709], ["Si", 0.6667, 0.6667, 0.1709], ["Si", 0.8333, 0.0, 0.1709], ["Si", 0.6667, 0.1667, 0.1709], ["Si", 0.8333, 0.5, 0.1709], ["Si", 0.0, 0.8333, 0.1709], ["Si", 0.0, 0.3333, 0.1709], ["C", 1.0, 0.5, 0.185], ["C", 0.1667, 0.8333, 0.185], ["C", 0.0, 0.0, 0.185], ["C", 0.1667, 0.3333, 0.185], ["C", 0.3333, 0.6667, 0.185], ["C", 0.3333, 0.1667, 0.185], ["C", 0.5, 0.5, 0.185], ["C", 0.6667, 0.8333, 0.185], ["C", 0.5, 1.0, 0.185], ["C", 0.6667, 0.3333, 0.185], ["C", 0.8333, 0.6667, 0.185], ["C", 0.8333, 0.1667, 0.185], ["Si", 1.0, 0.5, 0.2278], ["Si", 0.1667, 0.8333, 0.2278], ["Si", 0.0, 0.0, 0.2278], ["Si", 0.1667, 0.3333, 0.2278], ["Si", 0.3333, 0.6667, 0.2278], ["Si", 0.3333, 0.1667, 0.2278], ["Si", 0.5, 0.5, 0.2278], ["Si", 0.6667, 0.8333, 0.2278], ["Si", 0.5, 1.0, 0.2278], ["Si", 0.6667, 0.3333, 0.2278], ["Si", 0.8333, 0.6667, 0.2278], ["Si", 0.8333, 0.1667, 0.2278], ["C", 0.1667, 0.6667, 0.2421], ["C", 0.3333, 0.0, 0.2421], ["C", 0.1667, 0.1667, 0.2421], ["C", 0.3333, 0.5, 0.2421], ["C", 0.5, 0.8333, 0.2421], ["C", 0.5, 0.3333, 0.2421], ["C", 0.6667, 0.6667, 0.2421], ["C", 0.8333, 0.0, 0.2421], ["C", 0.6667, 0.1667, 0.2421], ["C", 0.8333, 0.5, 0.2421], ["C", 0.0, 0.8333, 0.2421], ["C", 0.0, 0.3333, 0.2421], ["H", 0.1667, 0.6667, 0.2663], ["H", 0.3333, 0.0, 0.2663], ["H", 0.1667, 0.1667, 0.2663], ["H", 0.3333, 0.5, 0.2663], ["H", 0.5, 0.8333, 0.2663], ["H", 0.5, 0.3333, 0.2663], ["H", 0.6667, 0.6667, 0.2663], ["H", 0.8333, 0.0, 0.2663], ["H", 0.6667, 0.1667, 0.2663], ["H", 0.8333, 0.5, 0.2663], ["H", 0.0, 0.8333, 0.2663], ["H", 0.0, 0.3333, 0.2663], ["O", 0.0041, 0.007, 0.6556], ["O", 0.0207, 0.8626, 0.9122], ["O", 0.3399, 0.5027, 0.789], ["Zr", 0.1534, 0.4562, 0.6865], ["O", 0.363, 0.1524, 0.8458], ["O", 0.6046, 0.0723, 0.8902], ["Sr", 0.8587, 0.2596, 0.8003], ["O", 0.4965, 0.7784, 0.9008], ["O", 0.2392, 0.8797, 0.8285], ["Zr", 0.9922, 0.3253, 0.9378], ["O", 0.9682, 0.4483, 0.8481], ["Zr", 0.5036, 0.2423, 0.6909], ["O", 0.4984, 0.0079, 0.6587], ["O", 0.1946, 0.1383, 0.8921], ["Zr", 0.0792, 0.663, 0.8287], ["O", 0.0038, 0.8519, 0.7764], ["O", 0.5015, 0.8914, 0.7123], ["O", 0.1762, 0.3206, 0.6551], ["O", 0.0549, 0.4909, 0.7206], ["Zr", 0.5015, 0.5335, 0.7022], ["O", 0.3967, 0.7584, 0.7726], ["O", 0.6913, 0.8658, 0.6587], ["O", 0.8338, 0.1778, 0.9634], ["O", 0.1234, 0.5375, 0.9128], ["O", 0.5023, 0.8942, 0.8319], ["O", 0.3355, 0.4698, 0.8976], ["Zr", 0.7789, 0.2702, 0.8706], ["O", 0.6446, 0.3199, 0.9642], ["Zr", 0.9888, 0.1052, 0.8752], ["O", 0.7842, 0.0161, 0.7244], ["O", 0.8514, 0.5847, 0.9012], ["O", 0.2658, 0.621, 0.8389], ["O", 0.0282, 0.981, 0.8441], ["O", 0.5054, 0.5206, 0.6577], ["O", 0.0668, 0.244, 0.7052], ["O", 0.6468, 0.7504, 0.8399], ["Zr", 0.8711, 0.8636, 0.8047], ["O", 0.1521, 0.3279, 0.9621], ["Zr", 0.1724, 0.1426, 0.6868], ["Zr", 0.4579, 0.6884, 0.8098], ["O", 0.9945, 0.974, 0.9658], ["O", 0.6543, 0.3362, 0.6566], ["O", 0.0152, 0.4893, 0.6576], ["O", 0.3431, 0.6584, 0.9623], ["O", 0.3194, 0.007, 0.9094], ["O", 0.0147, 0.9579, 0.7127], ["O", 0.9744, 0.2868, 0.8918], ["Zr", 0.196, 0.9579, 0.8673], ["O", 0.3166, 0.0434, 0.7068], ["O", 0.6824, 0.7197, 0.7139], ["Zr", 0.7423, 0.6604, 0.8671], ["O", 0.9254, 0.0613, 0.7898], ["O", 0.5116, 0.5023, 0.9616], ["O", 0.7417, 0.3167, 0.9135], ["Zr", 0.1682, 0.0494, 0.9347], ["O", 0.3132, 0.6644, 0.6606], ["Sr", 0.8511, 0.4917, 0.6958], ["Zr", 0.3117, 0.8507, 0.6906], ["O", 0.6169, 0.0631, 0.7802], ["O", 0.154, 0.8289, 0.9602], ["O", 0.0774, 0.5857, 0.7883], ["Zr", 0.1656, 0.4748, 0.8714], ["O", 0.6615, 0.2052, 0.7081], ["O", 0.335, 0.1694, 0.655], ["O", 0.1961, 0.7815, 0.7282], ["Zr", 0.526, 0.1323, 0.9273], ["O", 0.8284, 0.1695, 0.6562], ["O", 0.3246, 0.5492, 0.7181], ["O", 0.6511, 0.227, 0.8338], ["O", 0.7996, 0.8868, 0.8861], ["O", 0.3458, 0.056, 0.7796], ["Zr", 0.4639, 0.0524, 0.8148], ["O", 0.8158, 0.1055, 0.852], ["O", 0.8298, 0.6635, 0.961], ["O", 0.8424, 0.6857, 0.6592], ["Zr", 0.0542, 0.6821, 0.9217], ["O", 0.1761, 0.8374, 0.6572], ["Zr", 0.3841, 0.3228, 0.8752], ["Zr", 0.8319, 0.8569, 0.9322], ["O", 0.9734, 0.0835, 0.9213], ["O", 0.1816, 0.1414, 0.7503], ["Zr", 0.4529, 0.6239, 0.9302], ["Zr", 0.6217, 0.9096, 0.8688], ["Zr", 0.8374, 0.8389, 0.6857], ["O", 0.6702, 0.8257, 0.9614], ["O", 0.656, 0.6453, 0.9135], ["Zr", 0.1982, 0.547, 0.7576], ["O", 0.0672, 0.3265, 0.7662], ["O", 0.3322, 0.1584, 0.9635], ["O", 0.571, 0.4753, 0.8569], ["O", 0.8893, 0.6925, 0.8336], ["Sr", 0.2375, 0.2425, 0.8006], ["Zr", 0.6834, 0.4745, 0.9323], ["Zr", 0.9955, 0.1341, 0.7448], ["O", 0.6154, 0.4347, 0.7126], ["Zr", 0.5973, 0.9054, 0.7546], ["O", 0.1261, 0.7417, 0.8776], ["Zr", 0.6823, 0.0552, 0.6878], ["Zr", 0.1879, 0.9509, 0.7496], ["O", 0.4944, 0.3116, 0.9115], ["O", 0.1779, 0.3036, 0.8522], ["O", 0.6642, 0.7957, 0.7828], ["O", 0.3543, 0.3119, 0.7028], ["O", 0.986, 0.4958, 0.9616], ["O", 0.5063, 0.0093, 0.9623]]}, "definitions": "The barrier for holes is the channel's valence edge less the insulator's, and that for electrons is the insulator's conduction edge less the channel's. By our own rule, the glass's valence edge passes over one filled level for every 20 anions, which in oxides usually puts it 0.2 to 0.7 eV under the highest, and with nitrogen can put it further. Its conduction edge passes over up to as many empty levels that are spread over fewer than ten atoms.", "run_times": ["r²SCAN and HSE06 on the channel's crystal (8 atoms): 8 s on 16 vCPUs (Intel Xeon).", "melt, quench and vibrations of the glass with PET-MAD, 6 runs (99 atoms): 1,407 to 3,397 s each on 4 vCPUs (AMD EPYC).", "r²SCAN relaxation of the glass in the DFT code, 6 runs (99 atoms): 95 to 653 s each on 16 vCPUs (AMD EPYC, Intel Xeon).", "levels of the glass in the DFT code, once with HSE06 and twice with dielectric-dependent PBE0, 6 runs (99 atoms): 239 to 383 s each on 16 vCPUs (AMD EPYC, Intel Xeon).", "melt and quench of the insulator on the channel with PET-MAD, 10 runs (273 atoms): 1,132 to 1,866 s each on 16 vCPUs (AMD EPYC).", "r²SCAN relaxation of the stack in the DFT code, 10 runs (369 atoms): 222 to 398 s each on 16 vCPUs (AMD EPYC, Intel Xeon)."]}